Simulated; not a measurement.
{"formula": "ZnNi2O3(O2)", "space_group": "C2/m", "property": "electric field gradients and quadrupole couplings", "method": {"name": "r²SCAN+U (U = 2.4 eV on Ni)", "program": "our DFT code", "known_error": "In our tests on 74 crystals, none a known magnet or with a U, 83 quadrupole couplings lay typically 10% from the measured ones, but small ones can be far off, and in four salts with nearly degenerate d orbitals Fe's Mössbauer splittings were mostly 1.6 to 3 times too large."}, "notes": ["The gradients are for atoms at rest. Vzz is the tensor's principal value of largest size. A coupling is the size of eQVzz/h, for the isotope's tabulated quadrupole moment Q (Stone, IAEA, INDC(NDS)-0833, 2021). A site's number counts its element's sites in the structure's order.", "The gradients are those of the magnetic state, whose order, uneven filling of the orbitals or slight distortion can give a site a gradient or an asymmetry that the structure's symmetry forbids. Where it makes a site's atoms differ, the largest is given. An NQR line leaves out the hyperfine field of that order, which would split it.", "The remaining notes are on the crystal's structure and ground state.", "The crystal's O₂ or O₃ groups have unpaired electrons, which r²SCAN+U spreads into a band. The superoxides of K, Rb and Cs are really insulators (Kováčik et al., 2012, arXiv:1206.1423), and this crystal may well be one too.", "r²SCAN+U can choose the wrong magnetic order, or give one to a crystal that really has none."], "caution": "Some of these results are doubtful; see the notes after them.", "values": {"sites": {"Zn": {"Vzz_1e21_V_per_m2": -8.0, "asymmetry": 0.38, "Vzz_axis": "along b", "isotope": "67Zn", "quadrupole_coupling_size_MHz": 23.6, "highest_NQR_line_MHz": 6.89}, "Ni1": {"Vzz_1e21_V_per_m2": 4.93, "asymmetry": 0.39, "isotope": "61Ni", "quadrupole_coupling_size_MHz": 19.3, "highest_NQR_line_MHz": 9.89}, "Ni2": {"Vzz_1e21_V_per_m2": 6.89, "asymmetry": 0.47, "isotope": "61Ni", "quadrupole_coupling_size_MHz": 27.0, "highest_NQR_line_MHz": 14.0}, "O1": {"Vzz_1e21_V_per_m2": 23.0, "asymmetry": 0.94, "isotope": "17O", "quadrupole_coupling_size_MHz": 14.2, "highest_NQR_line_MHz": 3.81}, "O2": {"Vzz_1e21_V_per_m2": 21.3, "asymmetry": 0.46, "isotope": "17O", "quadrupole_coupling_size_MHz": 13.2, "highest_NQR_line_MHz": 3.81}, "O3": {"Vzz_1e21_V_per_m2": -8.38, "asymmetry": 0.36, "isotope": "17O", "quadrupole_coupling_size_MHz": 5.19, "highest_NQR_line_MHz": 1.52}, "O4": {"Vzz_1e21_V_per_m2": -8.81, "asymmetry": 0.43, "isotope": "17O", "quadrupole_coupling_size_MHz": 5.45, "highest_NQR_line_MHz": 1.58}, "O5": {"Vzz_1e21_V_per_m2": -2.98, "asymmetry": 0.28, "isotope": "17O", "quadrupole_coupling_size_MHz": 1.84, "highest_NQR_line_MHz": 0.545}}}, "structure": {"cell": {"a": 10.781, "b": 3.811, "c": 10.431, "beta": 105.19}, "sites": [["Zn", "4i", 0.0955, 0, 0.2144], ["Ni", "4i", 0.2573, 0, 0.6006], ["Ni", "4i", 0.2656, 0, 0.9083], ["O", "4i", 0.0902, 0, 0.6461], ["O", "4i", 0.0938, 0, 0.7738], ["O", "4i", 0.1991, 0, 0.0634], ["O", "4i", 0.212, 0, 0.4089], ["O", "4i", 0.3659, 0, 0.7822]], "relaxed_in": "r²SCAN+U (U = 2.4 eV on Ni)", "starting_structure": "a calculated one from the Alexandria database"}, "ground_state": {"method": "r²SCAN+U", "program": "our DFT code", "energy_above_hull_meV_per_atom": 217, "magnetic_order": "antiferromagnetic", "kind_of_order_is_decided_in_this_method": false}, "notes_on_the_results": {"notes": ["The gradient at Ni1 and Ni2 is less sure than the known error says. In our repeats of gradients over 0.3 × 10²¹ V/m² that passed our other checks, our DFT code's and VASP's sizes differed by over a quarter at 17 of 48 sites of Ni and 12 of 44 of Ir, against 4% of all others.", "At Ni1, Ni2, O1, O2, O3, O4 and O5, a coarser mesh of k-points may change the gradient by up to a quarter, or by 0.04 × 10²¹ V/m² where it is small.", "Where the asymmetry is near 1, Vzz's sign and axis say little.", "The remaining notes are on the crystal's structure and ground state.", "The magnetic order is undecided, since the lowest states are too close to rank with confidence.", "The electrons with a U may settle in several states, and this is the lowest that a search found in this cell."]}, "run_times": {"this_property": ["Our DFT code, r²SCAN+U single point with electric field gradients, 2 runs (32 atoms, spin-polarised): 49 s (120 k-points) and 86 s (240 k-points) on 16 vCPUs (AMD EPYC)."]}}